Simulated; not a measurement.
{"formula": "HgRh2Se4", "space_group": "Fd-3m", "property": "point defect", "of": {"defect": "interstitial Se"}, "method": {"name": "HSE06 supercell at one k-point, with the atoms held where r²SCAN left them after a search in PBEsol, and corrected for its size", "program": "VASP 6.6.1, with our DFT code for the band gap and the permittivities, and pydefect 0.10.1 for the correction"}, "notes": ["Only its likeliest places were calculated, so a lower one may have been missed. Only the nearest neighbours are listed, so longer bonds may be left out."], "caution": "Some of these results are doubtful; see the notes after them.", "structure": {"origin_choice": 2, "cell": {"a": 10.717}, "sites": [["Hg", "8a", 0.125, 0.125, 0.125], ["Rh", "16d", 0.5, 0.5, 0.5], ["Se", "32e", 0.268, 0.268, 0.268]], "relaxed_in": "r²SCAN", "starting_structure": "a calculated one, made by putting other elements into a structure from the Materials Project or the Crystallography Open Database and relaxing it with the learned potential PET-OMat"}, "values": {"host_band_gap_eV": 0.95, "stable_charges": [0], "further_charges_may_be_stable": true, "transition_levels": []}, "ground_state": {"method": "r²SCAN", "program": "our DFT code", "energy_above_hull_meV_per_atom": 2, "magnetic_order": "none"}, "notes_on_the_results": {"notes": ["Charges from 0 to −2 were calculated, in a supercell of 56 atoms whose images lie 10.7 Å apart. There, at one mean-value k-point, away from Γ, VASP relaxed nine defect structures with PBEsol, and then, with r²SCAN, the best at each charge that the defect held. A relaxation stops, often at its first step in the second functional, once it is predicted to gain under 4 meV more in the first or 8 meV in the second, and that gain is counted. One that runs out of steps may have up to 50 meV left. The size correction (after Kumagai and Oba) uses a static permittivity of 19.0, from our DFT code's perturbation theory with r²SCAN. That functional gives this crystal a direct gap of only 0.50 eV, so the permittivity is a rough one, from a coarse k-mesh that avoids the points of high symmetry.", "VASP then ran HSE06 on one of the defect's structures and on the perfect cell, with the atoms held. Those are the states that were stable in r²SCAN or might become so, and the hybrid hasn't tested any other charge. The valence-band top is the perfect cell's highest level, moved by r²SCAN's step from its k-point to the true top, and the gap of 1.0 eV is HSE06's by our DFT code. These values leave out spin–orbit coupling, which narrows the ground state's gap by 0.09 eV.", "The defect is neutral at every Fermi level, with no level found in the gap. No positive state was found to be stable in the gap. No negative state was found to be stable in the gap.", "Counting from the valence-band top, the study from r²SCAN's energies, in the same gap, has no level in the gap.", "At a charge of 0, it has 1 Se at 2.26 Å and 1 Rh at 2.37 Å, and one Se atom has moved 1.1 Å away from it.", "No run was made at a positive charge, since the search stops where PBEsol shows no level of the defect's own for more holes, so such a state isn't ruled out.", "The remaining notes are on the crystal's structure and ground state.", "In r²SCAN, a gap as narrow as this crystal's is often half the real one, or less."], "on_the_method": {"known_error": "This sort of defect wasn't checked systematically, but donors' levels deeper than 0.1 eV were 0.3 eV from measured ones on average, and anion vacancies' 0.5 eV."}}, "run_times": {"this_property": ["Our DFT code, r²SCAN single point (14 atoms, 3×3×3 k-mesh): 9 s on 4 vCPUs (Intel Xeon).", "Our DFT code, HSE06 single point with band energies (14 atoms, 4×4×4 k-mesh, bands at 2 k-points): 2.0 min on 16 vCPUs (Intel Xeon).", "Our DFT code, HSE06 single point (14 atoms, 4×4×4 k-mesh): 22 s on 16 vCPUs (AMD EPYC).", "Our DFT code, r²SCAN single point with band energies (14 atoms, 4×4×4 k-mesh, bands at 4 k-points): 17 s on 4 vCPUs (Intel Xeon).", "Our DFT code, r²SCAN DFPT permittivity and Born charges with their ground state (14 atoms, 3×3×3 k-mesh): 8.6 min on 4 vCPUs (Intel Xeon).", "Our DFT code, r²SCAN DFPT Γ-point phonons with their ground state (14 atoms, 3×3×3 k-mesh): 14 min on 16 vCPUs (Intel Xeon).", "pydefect, finite-size charge corrections, 6 runs: 2 s each on 4 vCPUs (Intel Xeon), summing to 12 s.", "Its runs, timed or not, include those on the perfect crystal, and the semilocal search for the defect's structures."]}}